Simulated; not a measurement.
{"formula": "ScCuAl", "space_group": "P-62m", "property": "relaxed structure and formation energy", "method": {"name": "r²SCAN", "program": "dft", "known_error": "On alloys and other crystals with few anions or none in our tests, it missed measured formation enthalpies by 0.05 eV per atom and volumes by 1.5% on average. Its competing phases and elements may have used one too. Put on one zero, their energies agreed within 0.13 meV per atom in nine of ten, but about one magnetic run in fifty ended in another state."}, "notes": ["The hull is built from a list of measured and predicted phases of these elements, in the same method. Most of those were relaxed by a learned potential and then loosely by DFT, which in a few left the potential's cell as it was.", "In our tests the cohesive energies of 22 transition metals missed by 0.4 eV per atom on average, and a compound carries its elements' errors in proportion.", "The states at the Fermi level are averaged over about 0.1 eV.", "A label such as Cu1 counts that element's sites, in the structure's order.", "The formation energy is relative to hcp Sc (ferromagnetic in r²SCAN, unlike the real metal; the moments lower it by about 40 meV per atom), fcc Cu and fcc Al."], "caution": "Some of these results are doubtful; see the notes after them.", "values": {"formation_energy_eV_per_atom": -0.494, "energy_above_hull_meV_per_atom": 0, "cohesive_energy_eV_per_atom": 4.33, "band_gap_eV": 0.0, "states_at_fermi_level_per_eV_per_atom": 0.37, "unenhanced_sommerfeld_coefficient_mJ_per_K2_per_mol_of_atoms": 0.86, "density_g_per_cm3": 4.55, "volume_Å3_per_atom": 16.49, "magnetic_order": "none", "dimensions_of_bonding": 3, "is_polar": false, "nearest_neighbours_Å": {"Cu–Al": 2.49, "Sc–Cu": 2.75}, "neighbours": {"Sc": "5 Cu (4 at 2.75 and 1 at 2.84 Å), 6 Al (2 at 2.95 and 4 at 3.06 Å) and 6 Sc (2 at 3.56 and 4 at 3.63 Å)", "Cu1": "6 Al at 2.49 Å and 3 Sc at 2.84 Å", "Cu2": "3 Al at 2.64 Å and 6 Sc at 2.75 Å", "Al": "4 Cu (2 at 2.49 and 2 at 2.64 Å), 6 Sc (2 at 2.95 and 4 at 3.06 Å) and 2 Al at 3.01 Å"}, "shortest_distances_of_other_pairs_Å": {"Cu–Cu": 3.56}, "lowest_mixture_of_other_formulas": [{"formula": "ScCu2Al", "space_group": "Fm-3m", "share_of_atoms": 0.485, "formation_energy_eV_per_atom": -0.435, "structure_is_from": "the Materials Project"}, {"formula": "Sc5Cu2Al4", "space_group": "Pbam", "share_of_atoms": 0.333, "formation_energy_eV_per_atom": -0.461, "structure_is_by_analogy": true}, {"formula": "Sc2CuAl3", "space_group": "R-3m", "share_of_atoms": 0.182, "formation_energy_eV_per_atom": -0.518, "structure_is_from": "our own calculations"}], "energy_above_that_mixture_meV_per_atom": -36}, "structure": {"cell": {"a": 6.935, "c": 3.563}, "sites": [["Sc", "3f", 0.4102, 0, 0], ["Cu", "1a", 0, 0, 0], ["Cu", "2d", "1/3", "2/3", 0.5], ["Al", "3g", 0.7491, 0, 0.5]], "relaxed_in": "r²SCAN", "before_relaxation": {"source": "a calculated one from the Alexandria database", "space_group": "P-62m", "cell": {"a": 6.916, "c": 3.656}, "sites": [["Sc", "3f", 0.4109, 0, 0], ["Cu", "1a", 0, 0, 0], ["Cu", "2d", "1/3", "2/3", 0.5], ["Al", "3g", 0.7504, 0, 0.5]]}}, "notes_on_the_results": {"notes": ["DFT reaches this structure both by itself and after a learned potential has taken the relaxation's first steps. No distortion of lower symmetry was looked for, except any that an order of spins or orbitals brings, so the crystal may be unstable against one.", "Learned potentials relaxed some other structures of this formula and put them higher, and DFT didn't calculate them, so one may still be lower.", "No lower state came from starting with parallel or opposed spins."]}, "run_times": {"relaxation_and_ground_state": ["The learned potential PET-MAD, first guess at the structure, which DFT may not use (9 atoms): 10 s on 4 vCPUs (Intel Xeon).", "r²SCAN single point, 10 runs: from 11 s (9 atoms, 360 k-points, light settings) to 32 s (18 atoms, 5×5×5 k-mesh, spin-polarised, light settings) on 4 vCPUs (AMD EPYC), summing to 3.1 min.", "r²SCAN single point, 3 runs (18 atoms, 180 k-points, spin-polarised, light settings): 22 to 28 s each on 16 vCPUs (AMD EPYC), summing to 76 s.", "r²SCAN relaxation, 2 runs (9 atoms): 14 s (128 k-points, 4 steps) and 56 s (360 k-points, 13 steps) on 4 vCPUs (AMD EPYC).", "r²SCAN relaxation (9 atoms, 832 k-points, 8 steps): 23 s on 16 vCPUs (AMD EPYC).", "r²SCAN single point with band energies (9 atoms, 396 k-points, bands at 148 k-points): 11 s on 16 vCPUs (AMD EPYC).", "Together these used 47 vCPU-minutes."]}}